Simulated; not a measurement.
{"material": "amorphous Ba₂Ga₂O₅ on GaN", "family": "amorphous insulators on GaN and silicon carbide", "design": {"channel": "GaN", "host": "Ga", "guest": "Ba", "share": 0.5, "nitrogen": 0}, "what": "one periodic stack of amorphous Ba₂Ga₂O₅ and GaN(0001), with two interfaces", "formula": "Ba24Ga144H18N120O69", "method": "Quenched from the melt with the learned potential PET-MAD, and partly relaxed in r²SCAN with the channel's inner planes held. The barriers use this stack's line-up, HSE06 edges for the channel, and dielectric-dependent PBE0 edges for the vibrating glass. The channel is two mirrored halves, whose backs are capped with hydrogen and face each other across a gap.", "check_against_measurements": {"summary": "Barriers for holes were compared with 18 photoemission values from three groups, mostly of simple oxides on GaN. A change of insulator within one group's values was 0.63 eV off, against 1.03 eV for predicting no change, but among the metal oxides alone it was hardly better than predicting no change. Barriers for electrons failed the same check (1.6 eV off, no better than no change), and oxynitrides, the interface's own dipole and the other properties are unchecked.", "properties": {"barrier for holes": {"bar": "missed, with an error in a change of 0.63 eV, where 0.5 was allowed and predicting no change gives 1.03", "least_change_taken_as_resolved": "0.65 eV"}}, "failed": {"barrier for electrons": "an error in a change of 1.63 eV, against a bar of 0.50 and 1.60 for predicting no change"}}, "known_limit": "Against 12 measured cases on GaN and SiC, ten of this method's conduction edges were within about 0.8 eV, as often high as low. MgO's was about 3 eV too low, and that of an oxide of Al and Ti 1.5 eV too high. So a change in the barrier for electrons between insulators was no better than predicting none.", "caveats": ["By our own rule, a cell is partly crystallised if its cations' strongest Bragg peak is over half a perfect crystal's. Glassy ones have 0.15 to 0.4 of it, and some lie between.", "The hybrid's gaps of these glasses can miss those of real films by about 2 eV either way. Silica's is 9.9 eV against a measured 8.9 (Afanas'ev and Stesmans, 2000), and MgO's barriers on GaN are 2.3 eV for holes and 0.1 for electrons, against a measured 1.2 and 2.8 (Supardan and colleagues, 2019)."], "against_photoemission": "This very pair wasn't compared. In the check's Ga₂O₃ on GaN, the insulator's conduction edge over the channel's valence edge is 0.38 eV below one group's measured value, and the barrier for holes is within 0.1 eV of one group's measured value. This design may miss by another amount.", "quench_ps": 13.8, "partly_crystallised": false, "strongest_bragg_peak_of_the_cations": 0.164, "barriers_ev": {"electrons": 1.227, "holes": 0.737}, "r2scan_gap_at_one_k_point_ev": 1.756, "largest_force_left_ev_angstrom": 0.232, "structure_from_learned_potential": {"lattice_angstrom": [[9.567, 5.524, 0.0], [-9.567, 5.524, 0.0], [0.0, 0.0, 50.315]], "sites_fractional": [["Ga", 0.0062, 0.5024, 0.558], ["Ga", 0.1691, 0.8347, 0.5566], ["Ga", 0.0061, 0.0032, 0.5561], ["Ga", 0.1712, 0.3369, 0.5588], ["Ga", 0.3374, 0.6692, 0.5561], ["Ga", 0.3344, 0.1671, 0.5563], ["Ga", 0.502, 0.5, 0.5568], ["Ga", 0.6687, 0.8349, 0.5548], ["Ga", 0.5038, 0.0041, 0.5594], ["Ga", 0.6692, 0.3343, 0.5557], ["Ga", 0.835, 0.6679, 0.5574], ["Ga", 0.8357, 0.1707, 0.558], ["N", 0.1699, 0.6687, 0.5449], ["N", 0.3362, 0.0006, 0.5448], ["N", 0.17, 0.1708, 0.5448], ["N", 0.3345, 0.5015, 0.5445], ["N", 0.5026, 0.8384, 0.5447], ["N", 0.4999, 0.3334, 0.5441], ["N", 0.6689, 0.6668, 0.5439], ["N", 0.8379, 0.0035, 0.5451], ["N", 0.6687, 0.1664, 0.5444], ["N", 0.8396, 0.5031, 0.5454], ["N", 0.0027, 0.834, 0.5442], ["N", 0.0044, 0.3365, 0.5451], ["Ga", 0.1667, 0.6666, 0.5059], ["Ga", 0.3343, 0.0001, 0.5061], ["Ga", 0.1673, 0.1679, 0.5059], ["Ga", 0.333, 0.4996, 0.5059], ["Ga", 0.5, 0.8347, 0.5058], ["Ga", 0.4998, 0.3334, 0.5056], ["Ga", 0.6669, 0.6661, 0.5055], ["Ga", 0.8343, 0.0012, 0.5059], ["Ga", 0.6667, 0.1658, 0.506], ["Ga", 0.8346, 0.5006, 0.5061], ["Ga", 0.0002, 0.8331, 0.5057], ["Ga", 0.0007, 0.3338, 0.5063], ["N", 0.0, 0.5, 0.4933], ["N", 0.1667, 0.8333, 0.4933], ["N", 0.0, 0.0, 0.4933], ["N", 0.1667, 0.3333, 0.4933], ["N", 0.3333, 0.6667, 0.4933], ["N", 0.3333, 0.1667, 0.4933], ["N", 0.5, 0.5, 0.4933], ["N", 0.6667, 0.8333, 0.4933], ["N", 0.5, 0.0, 0.4933], ["N", 0.6667, 0.3333, 0.4933], ["N", 0.8333, 0.6667, 0.4933], ["N", 0.8333, 0.1667, 0.4933], ["Ga", 0.0, 0.5, 0.4544], ["Ga", 0.1667, 0.8333, 0.4544], ["Ga", 0.0, 0.0, 0.4544], ["Ga", 0.1667, 0.3333, 0.4544], ["Ga", 0.3333, 0.6667, 0.4544], ["Ga", 0.3333, 0.1667, 0.4544], ["Ga", 0.5, 0.5, 0.4544], ["Ga", 0.6667, 0.8333, 0.4544], ["Ga", 0.5, 0.0, 0.4544], ["Ga", 0.6667, 0.3333, 0.4544], ["Ga", 0.8333, 0.6667, 0.4544], ["Ga", 0.8333, 0.1667, 0.4544], ["N", 0.1667, 0.6667, 0.4417], ["N", 0.3333, 1.0, 0.4417], ["N", 0.1667, 0.1667, 0.4417], ["N", 0.3333, 0.5, 0.4417], ["N", 0.5, 0.8333, 0.4417], ["N", 0.5, 0.3333, 0.4417], ["N", 0.6667, 0.6667, 0.4417], ["N", 0.8333, 1.0, 0.4417], ["N", 0.6667, 0.1667, 0.4417], ["N", 0.8333, 0.5, 0.4417], ["N", 0.0, 0.8333, 0.4417], ["N", 1.0, 0.3333, 0.4417], ["Ga", 0.1667, 0.6667, 0.4028], ["Ga", 0.3333, 1.0, 0.4028], ["Ga", 0.1667, 0.1667, 0.4028], ["Ga", 0.3333, 0.5, 0.4028], ["Ga", 0.5, 0.8333, 0.4028], ["Ga", 0.5, 0.3333, 0.4028], ["Ga", 0.6667, 0.6667, 0.4028], ["Ga", 0.8333, 1.0, 0.4028], ["Ga", 0.6667, 0.1667, 0.4028], ["Ga", 0.8333, 0.5, 0.4028], ["Ga", 0.0, 0.8333, 0.4028], ["Ga", 1.0, 0.3333, 0.4028], ["N", 0.0, 0.5, 0.3901], ["N", 0.1667, 0.8333, 0.3901], ["N", 0.0, 0.0, 0.3901], ["N", 0.1667, 0.3333, 0.3901], ["N", 0.3333, 0.6667, 0.3901], ["N", 0.3333, 0.1667, 0.3901], ["N", 0.5, 0.5, 0.3901], ["N", 0.6667, 0.8333, 0.3901], ["N", 0.5, 0.0, 0.3901], ["N", 0.6667, 0.3333, 0.3901], ["N", 0.8333, 0.6667, 0.3901], ["N", 0.8333, 0.1667, 0.3901], ["Ga", 0.0, 0.5, 0.3512], ["Ga", 0.1667, 0.8333, 0.3512], ["Ga", 0.0, 0.0, 0.3512], ["Ga", 0.1667, 0.3333, 0.3512], ["Ga", 0.3333, 0.6667, 0.3512], ["Ga", 0.3333, 0.1667, 0.3512], ["Ga", 0.5, 0.5, 0.3512], ["Ga", 0.6667, 0.8333, 0.3512], ["Ga", 0.5, 0.0, 0.3512], ["Ga", 0.6667, 0.3333, 0.3512], ["Ga", 0.8333, 0.6667, 0.3512], ["Ga", 0.8333, 0.1667, 0.3512], ["N", 0.1667, 0.6667, 0.3384], ["N", 0.3333, 1.0, 0.3384], ["N", 0.1667, 0.1667, 0.3384], ["N", 0.3333, 0.5, 0.3384], ["N", 0.5, 0.8333, 0.3384], ["N", 0.5, 0.3333, 0.3384], ["N", 0.6667, 0.6667, 0.3384], ["N", 0.8333, 1.0, 0.3384], ["N", 0.6667, 0.1667, 0.3384], ["N", 0.8333, 0.5, 0.3384], ["N", 0.0, 0.8333, 0.3384], ["N", 1.0, 0.3333, 0.3384], ["H", 0.3333, 1.0, 0.3182], ["H", 0.1667, 0.1667, 0.3182], ["H", 0.3333, 0.5, 0.3182], ["H", 0.5, 0.8333, 0.3182], ["H", 0.6667, 0.6667, 0.3182], ["H", 0.6667, 0.1667, 0.3182], ["H", 0.8333, 0.5, 0.3182], ["H", 0.0, 0.8333, 0.3182], ["H", 1.0, 0.3333, 0.3182], ["Ga", 0.9988, 0.4966, 0.0111], ["Ga", 0.1456, 0.814, 0.001], ["Ga", 0.0008, 0.9988, 0.0012], ["Ga", 0.1731, 0.3333, 0.999], ["Ga", 0.3271, 0.6602, 0.9991], ["Ga", 0.3311, 0.1592, 0.0003], ["Ga", 0.5064, 0.5026, 0.9966], ["Ga", 0.6734, 0.832, 0.9965], ["Ga", 0.498, 0.9894, 0.9982], ["Ga", 0.6628, 0.3256, 0.9983], ["Ga", 0.8562, 0.6714, 0.0021], ["Ga", 0.8332, 0.1612, 0.9968], ["N", 0.1659, 0.6636, 0.0153], ["N", 0.3258, 0.9849, 0.0113], ["N", 0.1689, 0.1669, 0.013], ["N", 0.3377, 0.4995, 0.0119], ["N", 0.5007, 0.8252, 0.0112], ["N", 0.4996, 0.3314, 0.0117], ["N", 0.6789, 0.6663, 0.0107], ["N", 0.8328, 0.9995, 0.0122], ["N", 0.6664, 0.1603, 0.0114], ["N", 0.8277, 0.4914, 0.0136], ["N", 0.0027, 0.8408, 0.0164], ["N", 0.0008, 0.3287, 0.0124], ["Ga", 0.1703, 0.6698, 0.0535], ["Ga", 0.3329, 0.9981, 0.0507], ["Ga", 0.1673, 0.1665, 0.0515], ["Ga", 0.3345, 0.5, 0.0507], ["Ga", 0.501, 0.8327, 0.0504], ["Ga", 0.4998, 0.3339, 0.0506], ["Ga", 0.6674, 0.6672, 0.0502], ["Ga", 0.8323, 0.9992, 0.0508], ["Ga", 0.6669, 0.1656, 0.0505], ["Ga", 0.8288, 0.4985, 0.053], ["Ga", 0.0007, 0.835, 0.0536], ["Ga", 0.9999, 0.3281, 0.0522], ["N", 0.0, 0.5, 0.0643], ["N", 0.1667, 0.8333, 0.0643], ["N", 0.0, 0.0, 0.0643], ["N", 0.1667, 0.3333, 0.0643], ["N", 0.3333, 0.6667, 0.0643], ["N", 0.3333, 0.1667, 0.0643], ["N", 0.5, 0.5, 0.0643], ["N", 0.6667, 0.8333, 0.0643], ["N", 0.5, 0.0, 0.0643], ["N", 0.6667, 0.3333, 0.0643], ["N", 0.8333, 0.6667, 0.0643], ["N", 0.8333, 0.1667, 0.0643], ["Ga", 0.0, 0.5, 0.1032], ["Ga", 0.1667, 0.8333, 0.1032], ["Ga", 0.0, 0.0, 0.1032], ["Ga", 0.1667, 0.3333, 0.1032], ["Ga", 0.3333, 0.6667, 0.1032], ["Ga", 0.3333, 0.1667, 0.1032], ["Ga", 0.5, 0.5, 0.1032], ["Ga", 0.6667, 0.8333, 0.1032], ["Ga", 0.5, 0.0, 0.1032], ["Ga", 0.6667, 0.3333, 0.1032], ["Ga", 0.8333, 0.6667, 0.1032], ["Ga", 0.8333, 0.1667, 0.1032], ["N", 0.1667, 0.6667, 0.116], ["N", 0.3333, 1.0, 0.116], ["N", 0.1667, 0.1667, 0.116], ["N", 0.3333, 0.5, 0.116], ["N", 0.5, 0.8333, 0.116], ["N", 0.5, 0.3333, 0.116], ["N", 0.6667, 0.6667, 0.116], ["N", 0.8333, 1.0, 0.116], ["N", 0.6667, 0.1667, 0.116], ["N", 0.8333, 0.5, 0.116], ["N", 0.0, 0.8333, 0.116], ["N", 1.0, 0.3333, 0.116], ["Ga", 0.1667, 0.6667, 0.1549], ["Ga", 0.3333, 1.0, 0.1549], ["Ga", 0.1667, 0.1667, 0.1549], ["Ga", 0.3333, 0.5, 0.1549], ["Ga", 0.5, 0.8333, 0.1549], ["Ga", 0.5, 0.3333, 0.1549], ["Ga", 0.6667, 0.6667, 0.1549], ["Ga", 0.8333, 1.0, 0.1549], ["Ga", 0.6667, 0.1667, 0.1549], ["Ga", 0.8333, 0.5, 0.1549], ["Ga", 0.0, 0.8333, 0.1549], ["Ga", 1.0, 0.3333, 0.1549], ["N", 0.0, 0.5, 0.1676], ["N", 0.1667, 0.8333, 0.1676], ["N", 0.0, 0.0, 0.1676], ["N", 0.1667, 0.3333, 0.1676], ["N", 0.3333, 0.6667, 0.1676], ["N", 0.3333, 0.1667, 0.1676], ["N", 0.5, 0.5, 0.1676], ["N", 0.6667, 0.8333, 0.1676], ["N", 0.5, 0.0, 0.1676], ["N", 0.6667, 0.3333, 0.1676], ["N", 0.8333, 0.6667, 0.1676], ["N", 0.8333, 0.1667, 0.1676], ["Ga", 0.0, 0.5, 0.2065], ["Ga", 0.1667, 0.8333, 0.2065], ["Ga", 0.0, 0.0, 0.2065], ["Ga", 0.1667, 0.3333, 0.2065], ["Ga", 0.3333, 0.6667, 0.2065], ["Ga", 0.3333, 0.1667, 0.2065], ["Ga", 0.5, 0.5, 0.2065], ["Ga", 0.6667, 0.8333, 0.2065], ["Ga", 0.5, 0.0, 0.2065], ["Ga", 0.6667, 0.3333, 0.2065], ["Ga", 0.8333, 0.6667, 0.2065], ["Ga", 0.8333, 0.1667, 0.2065], ["N", 0.1667, 0.6667, 0.2192], ["N", 0.3333, 1.0, 0.2192], ["N", 0.1667, 0.1667, 0.2192], ["N", 0.3333, 0.5, 0.2192], ["N", 0.5, 0.8333, 0.2192], ["N", 0.5, 0.3333, 0.2192], ["N", 0.6667, 0.6667, 0.2192], ["N", 0.8333, 1.0, 0.2192], ["N", 0.6667, 0.1667, 0.2192], ["N", 0.8333, 0.5, 0.2192], ["N", 0.0, 0.8333, 0.2192], ["N", 1.0, 0.3333, 0.2192], ["H", 0.3333, 1.0, 0.2395], ["H", 0.1667, 0.1667, 0.2395], ["H", 0.3333, 0.5, 0.2395], ["H", 0.5, 0.8333, 0.2395], ["H", 0.6667, 0.6667, 0.2395], ["H", 0.6667, 0.1667, 0.2395], ["H", 0.8333, 0.5, 0.2395], ["H", 0.0, 0.8333, 0.2395], ["H", 1.0, 0.3333, 0.2395], ["Ga", 0.7121, 0.0401, 0.8501], ["O", 0.3256, 0.1464, 0.5938], ["O", 0.225, 0.3849, 0.7341], ["Ba", 0.703, 0.4298, 0.6927], ["O", 0.9975, 0.6487, 0.9121], ["Ga", 0.8164, 0.9239, 0.8006], ["Ga", 0.7289, 0.1559, 0.711], ["O", 0.0263, 0.2679, 0.8255], ["Ba", 0.0807, 0.3071, 0.8777], ["O", 0.448, 0.3518, 0.6998], ["Ga", 0.5016, 0.1549, 0.9502], ["O", 0.5542, 0.9726, 0.8708], ["Ba", 0.3569, 0.3312, 0.9308], ["O", 0.872, 0.1768, 0.9604], ["Ba", 0.0771, 0.7576, 0.6875], ["O", 0.2215, 0.6393, 0.8717], ["Ba", 0.0052, 0.1126, 0.7455], ["O", 0.3983, 0.4388, 0.8826], ["Ba", 0.1449, 0.5458, 0.82], ["Ga", 0.0154, 0.3573, 0.6779], ["Ga", 0.1992, 0.6877, 0.6109], ["O", 0.7055, 0.5603, 0.7421], ["O", 0.2709, 0.6502, 0.9647], ["O", 0.8353, 0.6819, 0.594], ["O", 0.3518, 0.6871, 0.5936], ["O", 0.9943, 0.7026, 0.9738], ["O", 0.2445, 0.5792, 0.7727], ["Ba", 0.3499, 0.3478, 0.6332], ["O", 0.5105, 0.0268, 0.596], ["O", 0.243, 0.199, 0.842], ["O", 0.019, 0.712, 0.7404], ["O", 0.0398, 0.5134, 0.596], ["O", 0.182, 0.1184, 0.7073], ["Ga", 0.2673, 0.3119, 0.7049], ["Ba", 0.9962, 0.4671, 0.7436], ["Ba", 0.0196, 0.4787, 0.9486], ["O", 0.6516, 0.8339, 0.6814], ["O", 0.6531, 0.1563, 0.6788], ["O", 0.0778, 0.137, 0.9162], ["Ba", 0.1605, 0.9317, 0.9325], ["O", 0.693, 0.2719, 0.7321], ["Ga", 0.0107, 0.3293, 0.6087], ["O", 0.8319, 0.0783, 0.7834], ["O", 0.9057, 0.3566, 0.9035], ["O", 0.1658, 0.3333, 0.5956], ["Ba", 0.4875, 0.2959, 0.749], ["Ba", 0.7632, 0.4489, 0.8214], ["O", 0.6623, 0.3141, 0.9617], ["Ba", 0.4069, 0.8319, 0.7496], ["Ga", 0.8712, 0.7327, 0.7447], ["Ga", 0.8395, 0.8403, 0.6051], ["O", 0.5032, 0.9944, 0.9613], ["O", 0.9099, 0.3932, 0.7908], ["Ba", 0.9941, 0.0495, 0.6731], ["Ba", 0.7215, 0.1124, 0.9149], ["O", 0.5408, 0.708, 0.7347], ["O", 0.1604, 0.3206, 0.9626], ["Ba", 0.3891, 0.0824, 0.6806], ["Ga", 0.3761, 0.3844, 0.8452], ["O", 0.1928, 0.3656, 0.6759], ["Ba", 0.8186, 0.4907, 0.6262], ["Ga", 0.5045, 0.6694, 0.6056], ["O", 0.9879, 0.4984, 0.6884], ["Ga", 0.1055, 0.7048, 0.8796], ["Ga", 0.0185, 0.1458, 0.9497], ["Ba", 0.7608, 0.6689, 0.9394], ["O", 0.6815, 0.8355, 0.9604], ["O", 0.1983, 0.251, 0.7821], ["Ga", 0.5062, 0.1839, 0.6069], ["O", 0.7764, 0.7758, 0.7756], ["O", 0.8169, 0.8911, 0.6375], ["O", 0.6804, 0.6953, 0.8879], ["O", 0.2016, 0.6944, 0.6458], ["Ga", 0.1713, 0.9848, 0.61], ["O", 0.6682, 0.8259, 0.592], ["Ba", 0.6892, 0.0517, 0.6358], ["O", 0.516, 0.6472, 0.641], ["O", 0.172, 0.8288, 0.5943], ["Ga", 0.2851, 0.4379, 0.7698], ["O", 0.178, 0.0168, 0.6447], ["O", 0.0087, 0.989, 0.965], ["O", 0.9943, 0.9829, 0.8137], ["O", 0.6544, 0.3352, 0.5913], ["O", 0.864, 0.8578, 0.7202], ["O", 0.7872, 0.6422, 0.6619], ["O", 0.5172, 0.5265, 0.9607], ["O", 0.727, 0.1884, 0.8298], ["Ga", 0.693, 0.7339, 0.6577], ["Ga", 0.8608, 0.4873, 0.8933], ["Ba", 0.9257, 0.8969, 0.8651], ["Ga", 0.606, 0.634, 0.7595], ["O", 0.4448, 0.123, 0.9158], ["O", 0.4699, 0.4839, 0.7759], ["O", 0.9224, 0.2157, 0.7034], ["O", 0.9515, 0.2913, 0.6434], ["O", 0.678, 0.9959, 0.73], ["Ba", 0.4675, 0.7586, 0.9364], ["Ba", 0.4798, 0.7137, 0.8598], ["Ba", 0.3593, 0.6617, 0.681], ["O", 0.6825, 0.4422, 0.9019], ["O", 0.3221, 0.8406, 0.7055], ["O", 0.5578, 0.4152, 0.8472], ["O", 0.8486, 0.1916, 0.5939], ["O", 0.489, 0.5088, 0.5926], ["O", 0.0141, 0.9829, 0.5932], ["Ba", 0.4053, 0.0897, 0.8669], ["O", 0.3392, 0.1445, 0.9642], ["O", 0.9322, 0.5752, 0.8598], ["Ga", 0.8673, 0.2247, 0.8053], ["O", 0.5221, 0.2496, 0.6401], ["Ga", 0.5951, 0.5082, 0.8806], ["Ga", 0.1198, 0.1748, 0.8146], ["Ga", 0.6918, 0.8505, 0.7168], ["O", 0.1588, 0.8891, 0.8785], ["O", 0.8509, 0.0772, 0.8741], ["O", 0.6989, 0.8876, 0.8291], ["O", 0.3363, 0.5024, 0.8284]]}, "structure_after_r2scan": {"lattice_angstrom": [[9.567, 5.524, 0.0], [-9.567, 5.524, 0.0], [0.0, 0.0, 50.315]], "sites_fractional": [["Ga", 0.0037, 0.5018, 0.558], ["Ga", 0.1672, 0.8345, 0.557], ["Ga", 0.0031, 0.0024, 0.5566], ["Ga", 0.1681, 0.3362, 0.5593], ["Ga", 0.3346, 0.6685, 0.5566], ["Ga", 0.3319, 0.1664, 0.5568], ["Ga", 0.4995, 0.4992, 0.5573], ["Ga", 0.6653, 0.834, 0.5553], ["Ga", 0.5017, 0.0045, 0.5601], ["Ga", 0.6669, 0.3338, 0.5565], ["Ga", 0.833, 0.6688, 0.5577], ["Ga", 0.8333, 0.1698, 0.5583], ["N", 0.1678, 0.6685, 0.5451], ["N", 0.3343, 0.0004, 0.545], ["N", 0.1674, 0.1702, 0.5451], ["N", 0.3321, 0.501, 0.5448], ["N", 0.4998, 0.8381, 0.5451], ["N", 0.4979, 0.3329, 0.5445], ["N", 0.6664, 0.6665, 0.5441], ["N", 0.8351, 0.0022, 0.5453], ["N", 0.6667, 0.1664, 0.5447], ["N", 0.837, 0.5031, 0.5457], ["N", 0.0013, 0.8343, 0.5444], ["N", 0.002, 0.3358, 0.5451], ["Ga", 0.1666, 0.6667, 0.506], ["Ga", 0.3342, 0.0001, 0.5063], ["Ga", 0.1671, 0.1679, 0.5061], ["Ga", 0.3327, 0.4995, 0.5062], ["Ga", 0.4997, 0.8348, 0.5061], ["Ga", 0.4996, 0.3334, 0.5059], ["Ga", 0.6666, 0.6661, 0.5057], ["Ga", 0.8339, 0.001, 0.5061], ["Ga", 0.6664, 0.1659, 0.5063], ["Ga", 0.8342, 0.5006, 0.5064], ["Ga", 0.0001, 0.8332, 0.5059], ["Ga", 0.0005, 0.3336, 0.5064], ["N", 0.0, 0.5, 0.4933], ["N", 0.1667, 0.8333, 0.4933], ["N", 0.0, 0.0, 0.4933], ["N", 0.1667, 0.3333, 0.4933], ["N", 0.3333, 0.6667, 0.4933], ["N", 0.3333, 0.1667, 0.4933], ["N", 0.5, 0.5, 0.4933], ["N", 0.6667, 0.8333, 0.4933], ["N", 0.5, 0.0, 0.4933], ["N", 0.6667, 0.3333, 0.4933], ["N", 0.8333, 0.6667, 0.4933], ["N", 0.8333, 0.1667, 0.4933], ["Ga", 0.0, 0.5, 0.4544], ["Ga", 0.1667, 0.8333, 0.4544], ["Ga", 0.0, 0.0, 0.4544], ["Ga", 0.1667, 0.3333, 0.4544], ["Ga", 0.3333, 0.6667, 0.4544], ["Ga", 0.3333, 0.1667, 0.4544], ["Ga", 0.5, 0.5, 0.4544], ["Ga", 0.6667, 0.8333, 0.4544], ["Ga", 0.5, 0.0, 0.4544], ["Ga", 0.6667, 0.3333, 0.4544], ["Ga", 0.8333, 0.6667, 0.4544], ["Ga", 0.8333, 0.1667, 0.4544], ["N", 0.1667, 0.6667, 0.4417], ["N", 0.3333, 1.0, 0.4417], ["N", 0.1667, 0.1667, 0.4417], ["N", 0.3333, 0.5, 0.4417], ["N", 0.5, 0.8333, 0.4417], ["N", 0.5, 0.3333, 0.4417], ["N", 0.6667, 0.6667, 0.4417], ["N", 0.8333, 1.0, 0.4417], ["N", 0.6667, 0.1667, 0.4417], ["N", 0.8333, 0.5, 0.4417], ["N", 0.0, 0.8333, 0.4417], ["N", 1.0, 0.3333, 0.4417], ["Ga", 0.1667, 0.6667, 0.4028], ["Ga", 0.3333, 1.0, 0.4028], ["Ga", 0.1667, 0.1667, 0.4028], ["Ga", 0.3333, 0.5, 0.4028], ["Ga", 0.5, 0.8333, 0.4028], ["Ga", 0.5, 0.3333, 0.4028], ["Ga", 0.6667, 0.6667, 0.4028], ["Ga", 0.8333, 1.0, 0.4028], ["Ga", 0.6667, 0.1667, 0.4028], ["Ga", 0.8333, 0.5, 0.4028], ["Ga", 0.0, 0.8333, 0.4028], ["Ga", 1.0, 0.3333, 0.4028], ["N", 0.0, 0.5, 0.3901], ["N", 0.1667, 0.8333, 0.3901], ["N", 0.0, 0.0, 0.3901], ["N", 0.1667, 0.3333, 0.3901], ["N", 0.3333, 0.6667, 0.3901], ["N", 0.3333, 0.1667, 0.3901], ["N", 0.5, 0.5, 0.3901], ["N", 0.6667, 0.8333, 0.3901], ["N", 0.5, 0.0, 0.3901], ["N", 0.6667, 0.3333, 0.3901], ["N", 0.8333, 0.6667, 0.3901], ["N", 0.8333, 0.1667, 0.3901], ["Ga", 0.0, 0.5, 0.3512], ["Ga", 0.1667, 0.8333, 0.3512], ["Ga", 0.0, 0.0, 0.3512], ["Ga", 0.1667, 0.3333, 0.3512], ["Ga", 0.3333, 0.6667, 0.3512], ["Ga", 0.3333, 0.1667, 0.3512], ["Ga", 0.5, 0.5, 0.3512], ["Ga", 0.6667, 0.8333, 0.3512], ["Ga", 0.5, 0.0, 0.3512], ["Ga", 0.6667, 0.3333, 0.3512], ["Ga", 0.8333, 0.6667, 0.3512], ["Ga", 0.8333, 0.1667, 0.3512], ["N", 0.1667, 0.6667, 0.3384], ["N", 0.3333, 1.0, 0.3384], ["N", 0.1667, 0.1667, 0.3384], ["N", 0.3333, 0.5, 0.3384], ["N", 0.5, 0.8333, 0.3384], ["N", 0.5, 0.3333, 0.3384], ["N", 0.6667, 0.6667, 0.3384], ["N", 0.8333, 1.0, 0.3384], ["N", 0.6667, 0.1667, 0.3384], ["N", 0.8333, 0.5, 0.3384], ["N", 0.0, 0.8333, 0.3384], ["N", 1.0, 0.3333, 0.3384], ["H", 0.3333, 1.0, 0.3182], ["H", 0.1667, 0.1667, 0.3182], ["H", 0.3333, 0.5, 0.3182], ["H", 0.5, 0.8333, 0.3182], ["H", 0.6667, 0.6667, 0.3182], ["H", 0.6667, 0.1667, 0.3182], ["H", 0.8333, 0.5, 0.3182], ["H", 0.0, 0.8333, 0.3182], ["H", 1.0, 0.3333, 0.3182], ["Ga", 0.9984, 0.498, 0.0099], ["Ga", 0.1459, 0.8174, 0.0008], ["Ga", 0.9989, 0.0014, 0.0009], ["Ga", 0.171, 0.3356, 0.9989], ["Ga", 0.3302, 0.6641, 0.9979], ["Ga", 0.3287, 0.1632, 0.001], ["Ga", 0.5061, 0.5021, 0.9972], ["Ga", 0.6709, 0.8332, 0.9969], ["Ga", 0.4967, 0.9944, 0.9987], ["Ga", 0.6626, 0.3285, 0.9987], ["Ga", 0.8549, 0.6736, 0.0019], ["Ga", 0.8312, 0.1636, 0.9968], ["N", 0.1666, 0.6651, 0.0144], ["N", 0.3244, 0.9887, 0.0115], ["N", 0.1661, 0.1691, 0.0132], ["N", 0.3372, 0.5018, 0.0116], ["N", 0.4999, 0.8293, 0.0113], ["N", 0.4993, 0.3321, 0.0125], ["N", 0.6781, 0.668, 0.011], ["N", 0.8313, 0.0015, 0.0122], ["N", 0.6661, 0.1633, 0.0117], ["N", 0.8282, 0.4943, 0.0136], ["N", 0.0021, 0.8431, 0.0162], ["N", 0.9991, 0.33, 0.0124], ["Ga", 0.1703, 0.6696, 0.0529], ["Ga", 0.3325, 0.9985, 0.0508], ["Ga", 0.1667, 0.1668, 0.0515], ["Ga", 0.3344, 0.5004, 0.0505], ["Ga", 0.5006, 0.833, 0.0503], ["Ga", 0.4999, 0.3341, 0.0509], ["Ga", 0.6676, 0.6674, 0.0503], ["Ga", 0.8321, 0.9996, 0.0507], ["Ga", 0.667, 0.1659, 0.0506], ["Ga", 0.8291, 0.4988, 0.0528], ["Ga", 0.0006, 0.8354, 0.0533], ["Ga", 0.9997, 0.3288, 0.052], ["N", 0.0, 0.5, 0.0643], ["N", 0.1667, 0.8333, 0.0643], ["N", 0.0, 0.0, 0.0643], ["N", 0.1667, 0.3333, 0.0643], ["N", 0.3333, 0.6667, 0.0643], ["N", 0.3333, 0.1667, 0.0643], ["N", 0.5, 0.5, 0.0643], ["N", 0.6667, 0.8333, 0.0643], ["N", 0.5, 0.0, 0.0643], ["N", 0.6667, 0.3333, 0.0643], ["N", 0.8333, 0.6667, 0.0643], ["N", 0.8333, 0.1667, 0.0643], ["Ga", 0.0, 0.5, 0.1032], ["Ga", 0.1667, 0.8333, 0.1032], ["Ga", 0.0, 0.0, 0.1032], ["Ga", 0.1667, 0.3333, 0.1032], ["Ga", 0.3333, 0.6667, 0.1032], ["Ga", 0.3333, 0.1667, 0.1032], ["Ga", 0.5, 0.5, 0.1032], ["Ga", 0.6667, 0.8333, 0.1032], ["Ga", 0.5, 0.0, 0.1032], ["Ga", 0.6667, 0.3333, 0.1032], ["Ga", 0.8333, 0.6667, 0.1032], ["Ga", 0.8333, 0.1667, 0.1032], ["N", 0.1667, 0.6667, 0.116], ["N", 0.3333, 1.0, 0.116], ["N", 0.1667, 0.1667, 0.116], ["N", 0.3333, 0.5, 0.116], ["N", 0.5, 0.8333, 0.116], ["N", 0.5, 0.3333, 0.116], ["N", 0.6667, 0.6667, 0.116], ["N", 0.8333, 1.0, 0.116], ["N", 0.6667, 0.1667, 0.116], ["N", 0.8333, 0.5, 0.116], ["N", 0.0, 0.8333, 0.116], ["N", 1.0, 0.3333, 0.116], ["Ga", 0.1667, 0.6667, 0.1549], ["Ga", 0.3333, 1.0, 0.1549], ["Ga", 0.1667, 0.1667, 0.1549], ["Ga", 0.3333, 0.5, 0.1549], ["Ga", 0.5, 0.8333, 0.1549], ["Ga", 0.5, 0.3333, 0.1549], ["Ga", 0.6667, 0.6667, 0.1549], ["Ga", 0.8333, 1.0, 0.1549], ["Ga", 0.6667, 0.1667, 0.1549], ["Ga", 0.8333, 0.5, 0.1549], ["Ga", 0.0, 0.8333, 0.1549], ["Ga", 1.0, 0.3333, 0.1549], ["N", 0.0, 0.5, 0.1676], ["N", 0.1667, 0.8333, 0.1676], ["N", 0.0, 0.0, 0.1676], ["N", 0.1667, 0.3333, 0.1676], ["N", 0.3333, 0.6667, 0.1676], ["N", 0.3333, 0.1667, 0.1676], ["N", 0.5, 0.5, 0.1676], ["N", 0.6667, 0.8333, 0.1676], ["N", 0.5, 0.0, 0.1676], ["N", 0.6667, 0.3333, 0.1676], ["N", 0.8333, 0.6667, 0.1676], ["N", 0.8333, 0.1667, 0.1676], ["Ga", 0.0, 0.5, 0.2065], ["Ga", 0.1667, 0.8333, 0.2065], ["Ga", 0.0, 0.0, 0.2065], ["Ga", 0.1667, 0.3333, 0.2065], ["Ga", 0.3333, 0.6667, 0.2065], ["Ga", 0.3333, 0.1667, 0.2065], ["Ga", 0.5, 0.5, 0.2065], ["Ga", 0.6667, 0.8333, 0.2065], ["Ga", 0.5, 0.0, 0.2065], ["Ga", 0.6667, 0.3333, 0.2065], ["Ga", 0.8333, 0.6667, 0.2065], ["Ga", 0.8333, 0.1667, 0.2065], ["N", 0.1667, 0.6667, 0.2192], ["N", 0.3333, 1.0, 0.2192], ["N", 0.1667, 0.1667, 0.2192], ["N", 0.3333, 0.5, 0.2192], ["N", 0.5, 0.8333, 0.2192], ["N", 0.5, 0.3333, 0.2192], ["N", 0.6667, 0.6667, 0.2192], ["N", 0.8333, 1.0, 0.2192], ["N", 0.6667, 0.1667, 0.2192], ["N", 0.8333, 0.5, 0.2192], ["N", 0.0, 0.8333, 0.2192], ["N", 1.0, 0.3333, 0.2192], ["H", 0.3333, 1.0, 0.2395], ["H", 0.1667, 0.1667, 0.2395], ["H", 0.3333, 0.5, 0.2395], ["H", 0.5, 0.8333, 0.2395], ["H", 0.6667, 0.6667, 0.2395], ["H", 0.6667, 0.1667, 0.2395], ["H", 0.8333, 0.5, 0.2395], ["H", 0.0, 0.8333, 0.2395], ["H", 1.0, 0.3333, 0.2395], ["Ga", 0.6965, 0.0476, 0.8543], ["O", 0.32, 0.1453, 0.5943], ["O", 0.2078, 0.3863, 0.7341], ["Ba", 0.6755, 0.4027, 0.6892], ["O", 0.993, 0.6823, 0.9098], ["Ga", 0.7998, 0.9455, 0.8037], ["Ga", 0.7135, 0.1502, 0.7115], ["O", 0.0036, 0.2854, 0.8273], ["Ba", 0.0838, 0.3233, 0.8778], ["O", 0.4354, 0.3412, 0.7043], ["Ga", 0.4937, 0.1685, 0.9513], ["O", 0.5449, 0.9797, 0.8773], ["Ba", 0.3521, 0.3469, 0.9302], ["O", 0.8633, 0.18, 0.9601], ["Ba", 0.0549, 0.7431, 0.689], ["O", 0.2172, 0.6646, 0.8729], ["Ba", 0.9831, 0.1152, 0.7478], ["O", 0.4026, 0.4462, 0.8814], ["Ba", 0.1241, 0.5593, 0.8218], ["Ga", 0.0054, 0.3511, 0.6792], ["Ga", 0.1921, 0.6852, 0.6112], ["O", 0.6979, 0.5653, 0.75], ["O", 0.286, 0.6636, 0.963], ["O", 0.8317, 0.6847, 0.5943], ["O", 0.345, 0.6836, 0.5942], ["O", 0.9947, 0.7051, 0.9736], ["O", 0.2189, 0.5797, 0.773], ["Ba", 0.3342, 0.3419, 0.6337], ["O", 0.5065, 0.0285, 0.5967], ["O", 0.2374, 0.2228, 0.841], ["O", 0.0061, 0.7195, 0.7442], ["O", 0.0339, 0.5123, 0.5959], ["O", 0.1633, 0.1104, 0.7098], ["Ga", 0.2541, 0.3038, 0.7073], ["Ba", 0.9645, 0.4641, 0.7467], ["Ba", 0.0367, 0.5126, 0.946], ["O", 0.6353, 0.825, 0.6826], ["O", 0.6293, 0.1409, 0.6797], ["O", 0.0746, 0.1444, 0.9159], ["Ba", 0.1603, 0.9532, 0.931], ["O", 0.6913, 0.2789, 0.7315], ["Ga", 0.0035, 0.3291, 0.6093], ["O", 0.8155, 0.1006, 0.7865], ["O", 0.9272, 0.4004, 0.9011], ["O", 0.1589, 0.3328, 0.5961], ["Ba", 0.4946, 0.3058, 0.7535], ["Ba", 0.7807, 0.5681, 0.8132], ["O", 0.6625, 0.3203, 0.9621], ["Ba", 0.3784, 0.8245, 0.7507], ["Ga", 0.8576, 0.7397, 0.7472], ["Ga", 0.8326, 0.8414, 0.6059], ["O", 0.4954, 0.0075, 0.962], ["O", 0.8687, 0.4116, 0.7957], ["Ba", 0.9806, 0.0404, 0.6753], ["Ba", 0.7211, 0.1693, 0.9147], ["O", 0.5234, 0.7057, 0.7368], ["O", 0.1535, 0.3257, 0.9626], ["Ba", 0.3666, 0.069, 0.6819], ["Ga", 0.3755, 0.4068, 0.8431], ["O", 0.1804, 0.3543, 0.677], ["Ba", 0.8198, 0.4995, 0.6261], ["Ga", 0.4979, 0.6661, 0.6063], ["O", 0.9785, 0.4908, 0.691], ["Ga", 0.1107, 0.7431, 0.878], ["Ga", 0.0105, 0.1516, 0.9492], ["Ba", 0.7548, 0.673, 0.9392], ["O", 0.6734, 0.8323, 0.961], ["O", 0.1726, 0.2612, 0.783], ["Ga", 0.5012, 0.1856, 0.6079], ["O", 0.7586, 0.7869, 0.7801], ["O", 0.8048, 0.8848, 0.6387], ["O", 0.6786, 0.7057, 0.8894], ["O", 0.1865, 0.6873, 0.6461], ["Ga", 0.1648, 0.9838, 0.6105], ["O", 0.661, 0.8238, 0.5926], ["Ba", 0.6833, 0.0516, 0.6367], ["O", 0.5036, 0.6395, 0.6418], ["O", 0.1675, 0.8282, 0.5947], ["Ga", 0.2658, 0.4432, 0.7697], ["O", 0.1674, 0.0147, 0.6452], ["O", 0.0021, 0.9948, 0.9646], ["O", 0.9782, 0.0007, 0.8159], ["O", 0.6514, 0.335, 0.5922], ["O", 0.8442, 0.8583, 0.7229], ["O", 0.7749, 0.6368, 0.6636], ["O", 0.5222, 0.5171, 0.9615], ["O", 0.6861, 0.1774, 0.833], ["Ga", 0.6798, 0.7279, 0.6589], ["Ga", 0.8716, 0.5205, 0.889], ["Ba", 0.9229, 0.924, 0.869], ["Ga", 0.5904, 0.6419, 0.7632], ["O", 0.4446, 0.1473, 0.9165], ["O", 0.4488, 0.4882, 0.7778], ["O", 0.9027, 0.2011, 0.7026], ["O", 0.9428, 0.2979, 0.6439], ["O", 0.6569, 0.993, 0.7315], ["Ba", 0.4829, 0.8057, 0.9341], ["Ba", 0.4676, 0.7231, 0.8623], ["Ba", 0.3412, 0.6504, 0.6824], ["O", 0.6847, 0.4432, 0.8959], ["O", 0.2993, 0.8275, 0.7057], ["O", 0.5664, 0.4604, 0.842], ["O", 0.8441, 0.1887, 0.5943], ["O", 0.4844, 0.5066, 0.5932], ["O", 0.0077, 0.9831, 0.5938], ["Ba", 0.4227, 0.1248, 0.8667], ["O", 0.333, 0.1584, 0.9649], ["O", 0.9404, 0.6221, 0.8567], ["Ga", 0.8335, 0.2421, 0.8095], ["O", 0.5129, 0.2508, 0.6412], ["Ga", 0.5992, 0.5244, 0.878], ["Ga", 0.1, 0.1938, 0.816], ["Ga", 0.6708, 0.8477, 0.7183], ["O", 0.1696, 0.9277, 0.8777], ["O", 0.8439, 0.102, 0.8771], ["O", 0.6881, 0.8975, 0.8333], ["O", 0.3181, 0.5212, 0.8307]]}, "definitions": "The barrier for holes is the channel's valence edge less the insulator's, and that for electrons is the insulator's conduction edge less the channel's. By our own rule, the glass's valence edge passes over one filled level for every 20 anions, which in oxides usually puts it 0.2 to 0.7 eV under the highest, and with nitrogen can put it further. Its conduction edge passes over up to as many empty levels that are spread over fewer than ten atoms.", "run_times": ["r²SCAN and HSE06 on the channel's crystal (4 atoms): 11 s on 16 vCPUs (Intel Xeon).", "melt, quench and vibrations of the glass with PET-MAD, 6 runs (108 atoms): 1,733 to 1,853 s each on 4 vCPUs (AMD EPYC).", "r²SCAN relaxation of the glass in the DFT code, 6 runs (108 atoms): 305 to 753 s each on 16 vCPUs (AMD EPYC, Intel Xeon).", "levels of the glass in the DFT code, once with HSE06 and twice with dielectric-dependent PBE0, 6 runs (108 atoms): 420 to 962 s each on 16 vCPUs (AMD EPYC, Intel Xeon).", "melt and quench of the insulator on the channel with PET-MAD, 10 runs (285 atoms): 1,143 to 1,319 s each on 16 vCPUs (AMD EPYC).", "r²SCAN relaxation of the stack in the DFT code, 10 runs (375 atoms): 440 to 1,675 s each on 16 vCPUs (Intel Xeon)."]}